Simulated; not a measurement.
{"formula": "ZnCr2O4", "space_group": "Fd-3m", "property": "magnetic ordering temperature, exchange couplings and magnons", "method": {"name": "r²SCAN+U (U = 1 eV on Cr) fit to collinear orders' energies, with a classical Monte Carlo", "program": "The DFT code and UppASD 6.0.2", "known_error": "On oxides and fluorides with a U it was mostly too low, and came within a quarter of the measured ordering temperature for 7 of 9 in our first test but only 1 of 11 in a second, where it gave 0.1 to 2 times the measured one, and it was far too high for a ferromagnetic iodide."}, "notes": ["These values belong to the calculated collinear order, which may well not be the real one, and another order would have others.", "The couplings are from the energies of collinear orders, with the relaxed crystal held. 11 runs were made, in cells of up to 28 atoms. The k-meshes have 32 to 64 points.", "The model leaves out anisotropy, which can hold a collinear order against a small gain.", "The Curie–Weiss temperature is much rougher than an ordering temperature, and can have the wrong sign where couplings compete.", "A coupling's neighbours are the number of such pairs that an atom of its first site has, on average.", "With the same couplings, quantum spins S would have mean-field and Curie–Weiss temperatures (S + 1)/S times as large as these classical ones.", "With a U the couplings and magnons may still be too strong. Classical spins order too low, which can hide that in the temperature.", "The remaining notes are on the crystal's structure and ground state.", "In our tests on oxides, the gap in r²SCAN with a U missed measured ones by 0.5 eV on average, and was about as often too wide as too narrow.", "r²SCAN+U can choose the wrong magnetic order, or give one to a crystal that really has none."], "caution": "Some of these results are doubtful; see the notes after them.", "values": {"neel_temperature_K": null, "mean_field_temperature_K": null, "curie_weiss_temperature_K": -141, "model_keeps_the_order": false, "magnon_bandwidth_meV": null, "mean_spins_with_what_they_induce_μB": {"Cr": 3.0}, "chief_couplings": [{"pair": "Cr–Cr", "distance_Å": 2.94, "neighbours": 6, "spins": "67% opposed", "J_meV": -5.82}, {"pair": "Cr–Cr", "distance_Å": 5.1, "neighbours": 12, "spins": "33% opposed", "J_meV": 0.07}, {"pair": "Cr–Cr", "distance_Å": 5.89, "neighbours": 12, "spins": "67% opposed", "J_meV": -0.24}, {"pair": "Cr–Cr", "distance_Å": 6.59, "neighbours": 12, "spins": "67% opposed", "J_meV": 0.06}]}, "measured": ["The measured magnetic order is antiferromagnetic, in a non-collinear, commensurate pattern, by neutron scattering, at low temperature (quoted by Glazkov et al., arXiv:0807.0546, 2008).", "The measured Néel temperature is 12.5 K, together with a distortion of the cubic structure, from the heat capacity, on a single crystal (Kant et al., arXiv:0906.3639, 2009).", "The measured Weiss temperature is −398 K, from the magnetic susceptibility, on a polycrystal (Rudolf et al., arXiv:cond-mat/0701080, 2007).", "A real order can be non-collinear, or repeat over a longer distance than any of the few arrangements that are calculated.", "A measured Weiss temperature is the intercept of a fit, and depends on the range that is fitted and on the crystal field as well as on the exchange.", "Measured: Curie-Weiss temperature -390 K (spinel, magnetic susceptibility).", "Measured: Curie-Weiss temperature -392 K (spinel).", "Measured: Curie-Weiss temperature -388 K."], "structure": {"origin_choice": 2, "cell": {"a": 8.33}, "sites": [["Zn", "8a", 0.125, 0.125, 0.125], ["Cr", "16d", 0.5, 0.5, 0.5], ["O", "32e", 0.2611, 0.2611, 0.2611]], "relaxed_in": "r²SCAN+U (U = 1 eV on Cr)", "starting_structure": "a measured one from the Crystallography Open Database"}, "ground_state": {"method": "r²SCAN+U", "program": "dft", "energy_above_hull_meV_per_atom": 0, "magnetic_order": "antiferromagnetic"}, "notes_on_the_results": {"notes": ["They are fitted to E = −Σ J e·e over pairs of unit vectors, so a positive J favours parallel spins. There are 5 couplings, out to 6.6 Å, which take in those of longer bonds. The fit misses the energies by 0.06 meV per spin, where those energies span 25 meV per spin.", "All of one atom's couplings add up to: Cr +12.6 meV. In such a sum each counts as positive where it favours this order. In the model, parallel spins lie 24 meV per spin above this order, with the structure held.", "Cooled in UppASD, the model ends in another collinear order, 0.12 meV per spin below this order. That gain is 1.9% of the cooled state's energy. In that state the Cr–Cr pairs at 2.94 Å that are opposed in this order have a mean cosine of 0.00, and the Cr–Cr pairs at 2.94 Å that are parallel in this order have a mean cosine of −1.00. The gain is under twice what the fit misses its own energies by, so it doesn't show which state is really lower.", "In a classical Monte Carlo (UppASD) the cooled state orders at 6.3 K, against 50 K in mean field. Since that state isn't the collinear order that was calculated, neither of its temperatures is given as a value.", "The remaining notes are on the crystal's structure and ground state.", "In its magnetic order, a distortion strains the crystal by up to 0.2%, which is averaged out in the structure that is given."]}, "run_times": {"this_property": ["r²SCAN+U single point, 9 runs (spin-polarised): from 8 s (14 atoms, 4×4×4 k-mesh) to 36 s (28 atoms, 36 k-points) on 4 vCPUs (AMD EPYC), summing to 3.2 min.", "r²SCAN+U single point, 2 runs (28 atoms, 32 k-points, spin-polarised): 15 to 22 s each on 16 vCPUs (AMD EPYC).", "UppASD, classical Heisenberg Monte Carlo temperature scan with the model's ground state (8 spins and 168 couplings per cell, supercells of some thousands of spins): 22 s on 16 vCPUs (Intel Xeon).", "Together these used 29 vCPU-minutes."]}}